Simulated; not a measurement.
{"formula": "Ag2CdCl4", "space_group": "I-42m", "property": "spin–orbit splittings at the band edges", "method": {"name": "r²SCAN with spin–orbit coupling", "program": "dft", "known_error": "In our tests on 11 semiconductors with no atom heavier than tellurium, r²SCAN's split-off energies were typically 5% under the measured ones (in Carrier and Wei, arXiv:cond-mat/0403409), while its gaps are usually too narrow, and its spin splittings have had only one test against measurement (Sakano et al., arXiv:1205.3005)."}, "notes": ["The bands, and so the gap, were made self-consistent with spin–orbit coupling, with no atom moved.", "The remaining notes are on the crystal's structure and ground state.", "r²SCAN+rVV10 puts Cu's and Ag's filled d levels too high, so such a compound's gap is typically 1 to 2 eV too narrow, and can close."], "values": {"r²SCAN_gap_without_the_coupling_eV": 2.22, "r²SCAN_gap_with_the_coupling_eV": 2.17, "valence_top_at": "Γ", "conduction_bottom_at": "Γ", "valence_spin_splitting_meV": 5, "valence_spin_splitting_coefficient_α_eV_Å": 0.11, "conduction_spin_splitting_meV": 0, "conduction_spin_splitting_coefficient_α_eV_Å": "under 0.05"}, "structure": {"cell": {"a": 5.414, "c": 12.485}, "sites": [["Ag", "4d", 0, 0.5, 0.25], ["Cd", "2a", 0, 0, 0], ["Cl", "8i", 0.2675, 0.2675, 0.1124]], "relaxed_in": "r²SCAN+rVV10", "starting_structure": "a calculated one, made by putting other elements into a structure from the Materials Project or the Crystallography Open Database and relaxing it with the learned potential PET-OMat"}, "ground_state": {"method": "r²SCAN+rVV10", "program": "dft", "energy_above_hull_meV_per_atom": 101, "magnetic_order": "none"}, "notes_on_the_results": {"notes": ["Without the coupling, neither edge is a threefold level that lies clear of the other bands, so no split-off energy is given.", "Spins at the valence edge: the band's two branches lie 5.3 meV apart. The edge lies 0.026 Å⁻¹ from Γ, where time reversal makes them meet, and under 1 meV higher than the band there. Near Γ they part by 2αk, with a linear coefficient α of 0.11 eV Å across [0 0 1] and next to nothing along it. The two branches carry next to no spin.", "Spins at the conduction edge: the band's two branches lie within 1 meV of each other. Near Γ they have no splitting that is linear in k, or one with a coefficient under 0.05 eV Å. The fit gives about 0.015, which is too small to be resolved here."]}, "run_times": {"this_property": ["r²SCAN single point, 2 runs (7 atoms): 7 s (75 k-points) and 11 s (200 k-points) on 4 vCPUs (Intel Xeon).", "r²SCAN single point with band energies, 2 runs (7 atoms, 75 k-points): 7 s (bands at 3 k-points) and 12 s (bands at 38 k-points) on 4 vCPUs (Intel Xeon).", "r²SCAN+SOC single point with band energies (7 atoms, 75 k-points, with a search for the band edges over many further k-points): 22 s on 16 vCPUs (Intel Xeon).", "Together these used 8.3 vCPU-minutes."]}}